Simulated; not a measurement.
{"film": "amorphous In–Ga–Zn oxide (In:Ga:Zn = 1:1:4)", "defect": "one added H", "series": "Added H atoms in amorphous In–Ga–Zn oxide (In:Ga:Zn = 1:1:4), from site to site", "method": "Plane-wave PAW DFT in our DFT code, at the one k-point (¼, ¼, ¼) and at the film's own fixed lattice. r²SCAN found the structures, with the middle of a smooth cutoff at 330 eV in the searches and then at 540 eV. HSE06, DD-PBE0 and HISS are single points at those structures, at 510 eV. DD-PBE0 has 1/ε∞ = 0.272 of exact exchange, by the film's calculated ε∞, and HISS is a double range-separated hybrid. An even number of electrons was relaxed without spin, and then tested for a lower magnetic state in r²SCAN, but in the hybrids only at saddles with a narrow gap. \"HSE06, relaxed\" is no single point, but has each structure converged again in HSE06. At each charge DFT relaxed starting structures about the site, and for a full shell that stayed there a learned potential proposed more. The lowest form at the site was taken, which needn't be the lowest in the cell. Where hops were searched, it then settled, step by step, into any lower minimum that it reaches with its electrons kept, either over less than 0.2 eV or, if that minimum is no hop away, by a way no higher than its lowest hop. Values are for the settled form unless they say otherwise. H was searched throughout one sphere, of radius 3.5 Å about an O, so its forms lie at different places. At +1 it's a hydroxyl. At −1 it was searched as H⁻ on metal, and separately as a hydroxyl beside two electrons that metals trap within 4.2 Å of the H, and a level takes the lower of those in each method unless it says otherwise. That second search mostly began by drawing two metals together as the O between them made way. It had no learned potential, hops or settling, so how fast its form arises is unknown, and charge 0 wasn't started from it. A hop moves an O or H by over 1.5 Å to another site, or changes what an H is bonded to. It keeps any trapped electrons at every minimum and saddle on its way, and in r²SCAN has a barrier back of at least 0.15 eV. Its barrier is r²SCAN's highest saddle over the start, with no zero-point energy or correction for images. Where it has several, those within 0.1 eV of that one were tested too, and some lower ones, as where its prefactor is large. Its rate adds the waiting time over any of them that lengthens the wait by a quarter or more in some method. An untested one may still be the slowest. A rate is along that one way, and counts no time in any minimum but the start. A hop's end may fall further. A single hop may be undone, so these aren't the activation energies of diffusion. Climbing-image nudged elastic bands (NEBs) ran towards the likeliest neighbouring minima. A saddle was sought at each hump, and any that converged was relaxed down both sides, until saddles, or NEBs with no hump, joined the two ends, or a few rounds had run. The lowest hops found are given, with each sort of end in turn. Rates are from harmonic transition-state theory with quantum modes and no thermal expansion, times Skodje and Truhlar's tunnelling factor for a parabolic barrier. A prefactor is one saddle's rate divided by exp(−barrier/kT), so it includes the zero-point energy, which the barrier leaves out. Every method's rate has r²SCAN's prefactor, in which any other mode within 15 cm⁻¹ of zero counts as 15. The modes are the whole cell's, at the lower cutoff. Structures and charges are r²SCAN's. In, Ga and Zn count as bonded to O within 2.65, 2.35 and 2.5 Å, and to H within 2.45, 2.2 and 2.25. A bond to O is broken or made if it passes that by 0.15 Å on both sides. Coordinates are in Å from the O, the vacant site, the H or the middle of two H.", "film's_making": "The film is modelled by 6 cubic, periodic and stoichiometric cells of 156 atoms, with no surface and no hydrogen of their own. A learned potential cooled each from a melt, at 10 K/ps from 1,900 to 700 K, at no pressure. 2 more of this film's cells were dropped for beginning to crystallise. r²SCAN relaxed the cells to zero pressure, though a cube keeps a shear stress of about 1 GPa, and aged them: it put a vacancy (neutral, and +2) or a proton at each O, or a hydride beside each metal atom, relaxed, undid that and relaxed again, and kept any form that was over 0.04 eV lower with no O–O or metal–metal bond. A wider search can still find lower ones. A sputtered or ALD film isn't made so, and its structure may differ.", "known_errors": "At 34 sites r²SCAN's search was repeated with twice the effort and another seed. Of their 50 lowest barriers, 37 stayed within 0.05 eV. The rest moved by a median of 24%, and three several-fold, mostly as the defect began in another form. At the full cutoff and with opposite finite differences, 12 hops' r²SCAN prefactors moved by 0.08 of a decade (root mean square; 20%), but the harmonic approximation itself wasn't tested. Converged again in cells eight times as large, in r²SCAN at the lower cutoff, 61 barriers moved by 0.10 eV (root mean square; 12% of their mean), and most where the defect rearranges the film widely. Nine more had saddles whose filled level lay over r²SCAN's conduction edge or within 0.3 eV of it, and at least four of those ionised. Even with their electrons kept at the defect, the nine fell by 25% on average (17% in HSE06 at those structures), and two by over 75%. At the same structures, 31 r²SCAN barriers differed in VASP by 0.05 eV (root mean square; 6%). Against the RPA at the same structures, 36 barriers of defects with H were on average 12% lower in r²SCAN, and 7 to 8% in HSE06 and DD-PBE0, while HISS's scattered by 12%. For 24 of bare vacancies, the root mean square difference was 5% in HSE06 and DD-PBE0, 10% in r²SCAN and 14% in HISS. ", "lab_check": "We found no measurement of single hops in a film, or of H⁻'s, so only H⁺'s long-range diffusion was tested. For H⁺ in crystalline In₂O₃, HSE06's diffusivity at 450 °C was 6 times the measured one, within our bar of 30 times, but its activation energy was 44% (0.21 eV) too high, which misses our bar of 25%. In amorphous InGaZnO₄, HSE06's diffusivity (a geometric mean of eight cells) was off from four measured ones by a factor of 12 (from the logarithms' root mean square), within the bar of 30, being about 12 times too low at 100 °C and 19 times too high at 400. Its activation energy was 54% (0.44 eV) over the slope through those four, which misses the bar of 25%, and the other methods' were 46 to 68% over. The search was widened after the first comparison, in which HSE06 had a factor of 14 and 61%. The four are from one study, by way of a later paper's figure, of films rich in H whose ratio we took to be 1:1:1, and don't lie on one line: deuterium's slope up to 200 °C is 0.89 eV, and H's from 300 °C is 1.29. In crystalline ZnO, where we set no bar as measured slopes disagree, HSE06's diffusivity at 300 °C was about 85 times two measured ones, which traps may lower. Models of films' anneals and transistors' drift that were built on like calculations have missed their tests against measurements.", "cell": {"atoms": "In12 Ga12 Zn48 O84", "side_Å": 12.49, "film's_density_g/cm³": 5.7}, "site": "cell 1, site 131, an O that was chosen at random, apart from its cell's others", "charges": [{"charge": "+1", "start": {"hydrogen_is": "a hydroxyl", "hydrogen": [{"nearest_O_Å": 0.974, "next_O_Å": 2.07, "between_those_O_Å": 2.69, "nearest_O's_metals": "Zn at 2.01 Å (4 O), Zn at 2.09 Å (5 O), In at 2.21 Å (6 O)", "Bader_charge_e": 0.59}]}, "search": "15 relaxations at neighbouring places, 28 NEBs and 36 saddles", "hops": [{"hop": "the proton moves to another O", "saddles_on_the_way": 1, "H_moves_Å": [1.26], "film's_change": {"furthest_move": "O by 0.48 Å", "bonds_broken": "1 In–O"}, "saddle": {"its_unstable_mode_moves_most": "H", "hydrogen": [{"nearest_O_Å": 1.209, "next_O_Å": 1.26, "between_those_O_Å": 2.45, "nearest_O's_metals": "Zn at 2.01 Å (4 O), Zn at 2.04 Å (5 O), In at 2.13 Å (5 O)", "Bader_charge_e": 0.61}], "atoms_within_3.5_Å_of_the_moving_H_xyz": "H 0.00 0.00 0.00; O 0.61 1.00 0.30; O -0.41 -1.19 -0.11; In 1.86 -0.50 1.15; Zn -2.30 -0.61 -0.06; Zn 1.32 1.81 -1.44; O -0.47 1.35 -2.27; O 2.25 -1.55 -0.71; Zn -0.04 2.40 1.58; O 0.32 -1.55 2.57; In 0.61 -2.50 -1.65; O -2.84 1.23 -0.35; Zn -1.32 -0.43 2.84; In -0.28 -3.11 1.22; Ga -2.04 2.05 -1.81; O -0.43 1.28 3.18", "imaginary_wavenumber_cm⁻¹": 1050}, "end": {"hydrogen_is": "a hydroxyl", "hydrogen": [{"nearest_O_Å": 0.989, "next_O_Å": 1.8, "between_those_O_Å": 2.76, "nearest_O's_metals": "Zn at 2.00 Å (4 O), In at 2.28 Å (5 O), In at 2.43 Å (5 O)", "Bader_charge_e": 0.6}]}, "end_over_the_start_eV": {"r²SCAN": 0.19, "HSE06": 0.2, "DD-PBE0": 0.2, "HISS": 0.21, "HSE06, relaxed": 0.2}, "barrier_eV": {"r²SCAN": 0.46, "HSE06": 0.49, "DD-PBE0": 0.51, "HISS": 0.59, "HSE06, relaxed": 0.5}, "barrier's_range_across_methods": {"eV": 0.13, "percent_of_their_mean": 26}, "zero-point_change_eV": -0.14, "rates": {"100 °C": {"prefactor_THz": 430.0, "log10_of_the_rate_per_second": {"r²SCAN": 8.4, "HSE06": 7.9, "DD-PBE0": 7.7, "HISS": 6.6, "HSE06, relaxed": 7.9}, "range_in_decades": 1.8, "H's_rate_over_D's": 5.2}, "250 °C": {"prefactor_THz": 100.0, "log10_of_the_rate_per_second": {"r²SCAN": 9.6, "HSE06": 9.2, "DD-PBE0": 9.1, "HISS": 8.3, "HSE06, relaxed": 9.2}, "range_in_decades": 1.3, "H's_rate_over_D's": 3.2}, "400 °C": {"prefactor_THz": 51.0, "log10_of_the_rate_per_second": {"r²SCAN": 10.3, "HSE06": 10.0, "DD-PBE0": 9.9, "HISS": 9.3, "HSE06, relaxed": 10.0}, "range_in_decades": 1.0, "H's_rate_over_D's": 2.5}}}, {"hop": "the proton moves to another O", "saddles_on_the_way": 1, "at_the_highest": "a rearrangement on the way", "H_moves_Å": [1.77], "film's_change": {"furthest_move": "Ga by 1.15 Å", "move_over_0.5_Å": "1 Ga, 1 Zn and 1 O", "bonds_broken": "1 Ga–O and 4 Zn–O", "bonds_made": "1 Ga–O and 2 Zn–O"}, "saddle": {"its_unstable_mode_moves_most": "O", "hydrogen": [{"nearest_O_Å": 1.0, "next_O_Å": 1.88, "between_those_O_Å": 2.87, "nearest_O's_metals": "Zn at 1.99 Å (4 O), Zn at 2.04 Å (4 O), Ga at 2.09 Å (4 O)", "Bader_charge_e": 0.6}], "moving_O's_metals": "Ga at 1.84 Å (4 O), Zn at 2.01 Å (4 O), Zn at 2.04 Å (4 O)", "atoms_within_3.5_Å_of_the_moving_O_xyz": "O 0.00 0.00 0.00; Ga 1.18 1.19 0.76; Zn 0.93 -1.09 -1.40; Zn -1.70 -1.00 -0.54; Ga -0.86 -1.02 2.15; O -0.79 -1.97 -1.95; O 0.61 -2.00 2.00; Zn -1.56 1.50 -2.08; O 2.20 0.36 2.03; O -2.44 -1.38 1.25; O 0.37 2.68 1.54; O -0.37 2.82 -1.37; O 2.48 1.99 -0.29; O -2.93 0.22 -1.33; O 1.98 -2.51 -0.53; O -1.30 0.58 2.95; Zn 0.50 -3.32 0.68", "imaginary_wavenumber_cm⁻¹": 67}, "end": {"hydrogen_is": "a hydroxyl", "hydrogen": [{"nearest_O_Å": 0.988, "next_O_Å": 1.71, "between_those_O_Å": 2.68, "nearest_O's_metals": "Zn at 1.92 Å (4 O), Zn at 1.95 Å (4 O)", "Bader_charge_e": 0.6}]}, "end_over_the_start_eV": {"r²SCAN": 0.4, "HSE06": 0.42, "DD-PBE0": 0.43, "HISS": 0.49, "HSE06, relaxed": 0.41}, "barrier_eV": {"r²SCAN": 0.81, "HSE06": 0.83, "DD-PBE0": 0.84, "HISS": 0.88, "HSE06, relaxed": 0.83}, "barrier's_range_across_methods": {"eV": 0.07, "percent_of_their_mean": 9}, "zero-point_change_eV": -0.01, "rates": {"100 °C": {"prefactor_THz": 4.3, "log10_of_the_rate_per_second": {"r²SCAN": 1.7, "HSE06": 1.4, "DD-PBE0": 1.3, "HISS": 0.7, "HSE06, relaxed": 1.4}, "range_in_decades": 1.0, "H's_rate_over_D's": 1.1}, "250 °C": {"prefactor_THz": 4.1, "log10_of_the_rate_per_second": {"r²SCAN": 4.8, "HSE06": 4.6, "DD-PBE0": 4.5, "HISS": 4.1, "HSE06, relaxed": 4.6}, "range_in_decades": 0.7, "H's_rate_over_D's": 1.1}, "400 °C": {"prefactor_THz": 3.8, "log10_of_the_rate_per_second": {"r²SCAN": 6.5, "HSE06": 6.4, "DD-PBE0": 6.3, "HISS": 6.0, "HSE06, relaxed": 6.4}, "range_in_decades": 0.5, "H's_rate_over_D's": 1.1}}}, {"hop": "the proton moves to another O", "saddles_on_the_way": 2, "at_the_highest": "H turns on its O", "H_moves_Å": [2.9], "film's_change": {"furthest_move": "Zn by 0.53 Å", "move_over_0.5_Å": "1 Zn", "bonds_broken": "2 Zn–O"}, "saddle": {"its_unstable_mode_moves_most": "H", "hydrogen": [{"nearest_O_Å": 0.962, "next_O_Å": 2.46, "between_those_O_Å": 2.98, "nearest_O's_metals": "Zn at 1.94 Å (4 O), In at 2.14 Å (6 O)", "Bader_charge_e": 0.57}], "atoms_within_3.5_Å_of_the_moving_H_xyz": "H 0.00 0.00 0.00; O -0.27 -0.41 0.83; Zn 0.39 -0.14 -2.33; O -1.43 -0.55 -1.92; Zn -1.01 0.83 2.11; O 2.34 1.36 0.07; In 0.67 -2.26 1.33; O 0.41 1.78 -2.04; Zn 1.89 1.15 1.88; O 2.30 -0.78 -2.12; Ga -2.94 0.32 -1.43; O 1.82 -0.67 2.68; O -1.14 -3.16 0.39; Ga 1.81 2.63 -1.16; O 0.41 2.11 2.72", "imaginary_wavenumber_cm⁻¹": 418}, "end": {"hydrogen_is": "a hydroxyl", "hydrogen": [{"nearest_O_Å": 1.01, "next_O_Å": 1.63, "between_those_O_Å": 2.64, "nearest_O's_metals": "Ga at 1.93 Å (4 O), Zn at 2.05 Å (4 O), Zn at 2.30 Å (5 O)", "Bader_charge_e": 0.61}]}, "end_over_the_start_eV": {"r²SCAN": 0.19, "HSE06": 0.19, "DD-PBE0": 0.2, "HISS": 0.22, "HSE06, relaxed": 0.19}, "barrier_eV": {"r²SCAN": 0.91, "HSE06": 0.94, "DD-PBE0": 0.94, "HISS": 0.92, "HSE06, relaxed": 0.94}, "barrier's_range_across_methods": {"eV": 0.03, "percent_of_their_mean": 4}, "zero-point_change_eV": -0.04, "rates": {"100 °C": {"prefactor_THz": 300.0, "log10_of_the_rate_per_second": {"r²SCAN": 2.3, "HSE06": 1.8, "DD-PBE0": 1.8, "HISS": 2.0, "HSE06, relaxed": 1.8}, "range_in_decades": 0.5, "H's_rate_over_D's": 1.5}, "250 °C": {"prefactor_THz": 290.0, "log10_of_the_rate_per_second": {"r²SCAN": 5.7, "HSE06": 5.4, "DD-PBE0": 5.4, "HISS": 5.6, "HSE06, relaxed": 5.4}, "range_in_decades": 0.3, "H's_rate_over_D's": 1.4}, "400 °C": {"prefactor_THz": 290.0, "log10_of_the_rate_per_second": {"r²SCAN": 7.7, "HSE06": 7.4, "DD-PBE0": 7.4, "HISS": 7.6, "HSE06, relaxed": 7.4}, "range_in_decades": 0.3, "H's_rate_over_D's": 1.4}}}]}, {"charge": "−1", "start": {"hydrogen_is": "H on metal", "hydrogen": [{"nearest_O_Å": 2.444, "its_metals": "Zn at 1.66 Å (3 O), Zn at 1.83 Å (4 O)", "Bader_charge_e": -0.44}]}, "search": "22 relaxations at neighbouring places, 14 NEBs and 21 saddles", "ionising": "It can give electrons to the conduction band, as it becomes a hydroxyl. In r²SCAN the lowest such way found has its top 0.78 eV over the start. That is only an upper bound, and has no rate, since the band lies well over its true edge at this k-point.", "hops": [{"hop": "H moves among the metals", "saddles_on_the_way": 2, "H_moves_Å": [2.58], "film's_change": {"furthest_move": "O by 0.99 Å", "move_over_0.5_Å": "3 O and 2 Zn", "bonds_broken": "1 Zn–O", "bonds_made": "1 In–O and 2 Zn–O"}, "saddle": {"its_unstable_mode_moves_most": "H", "hydrogen": [{"nearest_O_Å": 2.184, "its_metals": "Zn at 1.57 Å (3 O), Zn at 1.95 Å (4 O)", "Bader_charge_e": -0.4}], "atoms_within_3.5_Å_of_the_moving_H_xyz": "H 0.00 0.00 0.00; Zn 0.55 1.29 -0.71; Zn -0.39 -1.30 1.39; O -2.07 -0.49 0.50; Zn -1.58 1.45 1.10; O 1.07 -2.24 0.29; O 1.87 -0.12 -1.67; In -1.76 -1.09 -1.52; O 0.33 -0.17 2.75; O -0.81 2.65 -0.37; O 2.27 2.18 -0.28; Zn 1.87 -2.08 -1.53; O -2.16 0.88 -2.28; Zn 3.30 0.46 -0.35", "imaginary_wavenumber_cm⁻¹": 293}, "end": {"hydrogen_is": "H on metal", "hydrogen": [{"nearest_O_Å": 2.312, "its_metals": "Zn at 1.58 Å (3 O), In at 1.94 Å (5 O)", "Bader_charge_e": -0.4}]}, "end_over_the_start_eV": {"r²SCAN": 0.2, "HSE06": 0.23, "DD-PBE0": 0.23, "HISS": 0.22, "HSE06, relaxed": 0.23}, "barrier_eV": {"r²SCAN": 0.43, "HSE06": 0.47, "DD-PBE0": 0.47, "HISS": 0.48, "HSE06, relaxed": 0.48}, "barrier's_range_across_methods": {"eV": 0.05, "percent_of_their_mean": 11}, "zero-point_change_eV": -0.01, "rates": {"100 °C": {"prefactor_THz": 12.0, "log10_of_the_rate_per_second": {"r²SCAN": 7.3, "HSE06": 6.8, "DD-PBE0": 6.7, "HISS": 6.5, "HSE06, relaxed": 6.6}, "range_in_decades": 0.7, "H's_rate_over_D's": 1.3}, "250 °C": {"prefactor_THz": 12.0, "log10_of_the_rate_per_second": {"r²SCAN": 9.0, "HSE06": 8.6, "DD-PBE0": 8.5, "HISS": 8.4, "HSE06, relaxed": 8.5}, "range_in_decades": 0.5, "H's_rate_over_D's": 1.2}, "400 °C": {"prefactor_THz": 13.0, "log10_of_the_rate_per_second": {"r²SCAN": 9.9, "HSE06": 9.6, "DD-PBE0": 9.6, "HISS": 9.5, "HSE06, relaxed": 9.5}, "range_in_decades": 0.4, "H's_rate_over_D's": 1.2}}}, {"hop": "from H on metal to a hydroxyl", "saddles_on_the_way": 2, "H_moves_Å": [2.58], "film's_change": {"furthest_move": "O by 0.88 Å", "move_over_0.5_Å": "1 O and 1 Zn", "bonds_broken": "2 Zn–O"}, "saddle": {"its_unstable_mode_moves_most": "H", "hydrogen": [{"nearest_O_Å": 1.483, "its_metals": "Zn at 1.64 Å (3 O), Zn at 1.79 Å (4 O)", "Bader_charge_e": -0.1}], "atoms_within_3.5_Å_of_the_moving_H_xyz": "H 0.00 0.00 0.00; O -0.15 0.90 -1.17; Zn 1.09 -1.14 -0.45; Zn -0.77 -0.97 1.29; Zn -2.05 0.28 -1.04; Zn 0.30 2.59 -0.34; O 2.75 -0.03 -0.28; Zn 2.26 0.88 1.37; O 0.90 2.22 1.52; O -2.76 -0.40 0.72; O -0.95 0.17 2.94; O -1.79 -1.37 -2.19; O -1.46 -2.82 0.53; O 1.70 -2.43 -1.66; Ga -0.41 1.94 2.80; O 0.58 -2.18 2.63", "imaginary_wavenumber_cm⁻¹": 989}, "end": {"hydrogen_is": "a hydroxyl", "hydrogen": [{"nearest_O_Å": 0.971, "next_O_Å": 2.62, "between_those_O_Å": 3.39, "nearest_O's_metals": "Zn at 1.96 Å (4 O), Zn at 2.09 Å (5 O)", "Bader_charge_e": 0.49}], "trapped_electrons": {"of_the_highest_filled_level": "Zn with 2 O has 21% (and gains 0.65 e), Zn with 3 O has 15% (and gains 0.38 e)", "closest_of_those_metals": "Zn–Zn at 2.44 Å, against 2.87 in the perfect film"}}, "end_over_the_start_eV": {"r²SCAN": 0.29, "HSE06": 0.27, "DD-PBE0": 0.28, "HISS": 0.37, "HSE06, relaxed": 0.26}, "barrier_eV": {"r²SCAN": 1.26, "HSE06": 1.36, "DD-PBE0": 1.39, "HISS": 1.5, "HSE06, relaxed": 1.35}, "barrier's_range_across_methods": {"eV": 0.24, "percent_of_their_mean": 17}, "zero-point_change_eV": -0.05, "rates": {"100 °C": {"prefactor_THz": 600.0, "log10_of_the_rate_per_second": {"r²SCAN": -2.2, "HSE06": -3.6, "DD-PBE0": -4.0, "HISS": -5.5, "HSE06, relaxed": -3.5}, "range_in_decades": 3.2, "H's_rate_over_D's": 2.2}, "250 °C": {"prefactor_THz": 360.0, "log10_of_the_rate_per_second": {"r²SCAN": 2.4, "HSE06": 1.5, "DD-PBE0": 1.2, "HISS": 0.1, "HSE06, relaxed": 1.5}, "range_in_decades": 2.3, "H's_rate_over_D's": 1.7}, "400 °C": {"prefactor_THz": 300.0, "log10_of_the_rate_per_second": {"r²SCAN": 5.1, "HSE06": 4.3, "DD-PBE0": 4.1, "HISS": 3.3, "HSE06, relaxed": 4.3}, "range_in_decades": 1.8, "H's_rate_over_D's": 1.6}}, "notes": ["At the end, in r²SCAN, the highest filled level lies over the conduction edge or within 0.3 eV of it, so in a larger cell the band may take its electrons."]}]}], "note_on_the_runs": "A run of rough relaxations has up to four, with the time of all and the steps of the longest.", "run_times": ["rough r²SCAN relaxations of a search, in our DFT code, 10 runs (157 atoms): 139 to 393 s each on 8 vCPUs (AMD EPYC).", "rough r²SCAN bands, with their saddles and descents, in our DFT code, 42 runs (157 atoms): 199 to 1,968 s each on 8 vCPUs (AMD EPYC, Intel Xeon).", "r²SCAN saddle search and single point, in our DFT code, 6 runs (157 atoms): 269 to 381 s each on 8 vCPUs (AMD EPYC, Intel Xeon).", "single points in HSE06, DD-PBE0, HISS, with the search for lower states, in our DFT code, 10 runs (157 atoms): 34 to 57 s each on one H200.", "HSE06 saddle search and single point, in our DFT code, 5 runs (157 atoms): 23 to 31 s each on one H200.", "r²SCAN relaxation and single point, in our DFT code, 5 runs (157 atoms): 164 to 240 s each on 8 vCPUs (AMD EPYC).", "HSE06 relaxation and single point, in our DFT code, 5 runs (157 atoms): 19 to 30 s each on one H200.", "the whole cell's rough r²SCAN force constants, by finite differences, in our DFT code, 7 runs (157 atoms): 144 to 187 s each on one H200."]}